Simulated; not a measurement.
{"formula": "Co2Ti3W(PO4)6", "space_group": "R3", "property": "effective masses", "method": {"name": "r²SCAN+U without spin–orbit coupling or phonons, as the bare bands' conductivity masses, averaged over each edge's carriers at 300 K", "program": "The DFT code and BoltzTraP2 26.3.1"}, "notes": ["A carrier's mass is the harmonic mean over directions.", "The distance to the next band is the least at one k-point, among the states within 0.1 eV of the edge.", "The masses are averaged over magnetic domains.", "A density-of-states mass is that of one band with both spins which would hold as many carriers.", "Spin–orbit coupling on its heavy atoms can change the masses markedly.", "The moments are held in their order, which a real crystal may have lost at 300 K. Another order, even of nearly the same energy, can halve or double a heavy mass.", "Values are capped at 50 mₑ. A heavier mass is only rough, and the interpolation's noise can make it far too light.", "These masses can depend strongly on the U, and with the same U two codes differed by a quarter in one of our tests. Real carriers in such a crystal may hop as small polarons, which are left out.", "Coordinates of k are in the reciprocal axes of the conventional cell.", "The remaining notes are on the crystal's structure and ground state.", "The gap in r²SCAN+U may be too narrow, but a U on Mo or W can also open a gap in a crystal that is really a metal.", "The magnetic orders were compared without spin–orbit coupling, which is strong on W, and can change which is lowest.", "r²SCAN+U can choose the wrong magnetic order, or give one to a crystal that really has none."], "caution": "Some of these results are doubtful; see the notes after them.", "values": {"electron_mass_mₑ": "over 50", "electron_masses_by_direction_mₑ": {"in the ab plane": "over 50", "along c": 26}, "electron_density_of_states_mass_mₑ": 13, "effective_density_of_conduction_states_at_300_K_per_cm3": 1.2e+21, "conduction_bottom_at": "zone-boundary point k = (0, 0, 1.5)", "distance_to_the_next_conduction_band_of_its_spin_eV": 0.03, "distance_to_the_conduction_bottom_of_the_other_spin_eV": 0.09, "hole_mass_mₑ": 26, "hole_masses_by_direction_mₑ": {"in the ab plane": 49, "along c": 14}, "hole_density_of_states_mass_mₑ": 8.0, "effective_density_of_valence_states_at_300_K_per_cm3": 5.7e+20, "valence_top_at": "zone-boundary point k = (0, 0, 1.5)", "distance_to_the_next_valence_band_of_its_spin_eV": 0.17, "distance_to_the_valence_top_of_the_other_spin_eV": 2.47}, "structure": {"cell": {"a": 8.657, "c": 20.544}, "sites": [["Co", "3a", 0, 0, -0.0015], ["Co", "3a", 0, 0, 0.4948], ["Ti", "3a", 0, 0, 0.1358], ["Ti", "3a", 0, 0, 0.3493], ["Ti", "3a", 0, 0, 0.6419], ["W", "3a", 0, 0, 0.8594], ["P", "9b", 0.0086, 0.2973, 0.2446], ["P", "9b", 0.0391, 0.6711, 0.4135], ["O", "9b", 0.0275, 0.198, 0.3033], ["O", "9b", 0.0094, 0.8338, 0.4164], ["O", "9b", 0.021, 0.1964, 0.9257], ["O", "9b", 0.1308, 0.6752, 0.476], ["O", "9b", 0.1329, 0.4652, 0.849], ["O", "9b", 0.1541, 0.6803, 0.3545], ["O", "9b", 0.1641, 0.6875, 0.7365], ["O", "9b", 0.173, 0.4877, 0.2393]], "relaxed_in": "r²SCAN+U (U = 2.3 eV on Co, 1.4 eV on Ti and 3 eV on W)", "starting_structure": "a calculated one from the Materials Project"}, "ground_state": {"method": "r²SCAN+U", "program": "dft", "energy_above_hull_meV_per_atom": 25, "magnetic_order": "ferrimagnetic", "kind_of_order_is_decided_in_this_method": false}, "notes_on_the_results": {"notes": ["Electrons, whose edge lies at the zone-boundary point k = (0, 0, 1.5): 110 mₑ in the ab plane and 25.5 along c, with a harmonic mean of 52. Their density-of-states mass, that of one band with both spins which would hold as many carriers as all their valleys do, is 13.0 mₑ. At the edge's own wavevector, the next band of its spin lies 0.09 eV higher. Among the states within 0.1 eV of the edge, that vertical distance falls to about 0.03 eV. The other spin's edge lies about 0.09 eV higher.", "The remaining notes are on the crystal's structure and ground state.", "The lowest calculated mixture of competing phases rests on the fitted energy of Co, with which that metal's compounds are usually off by 0.1 eV for each of its atoms, and seldom by over 0.3. Alloys and other metal-rich compounds of Co are left out in r²SCAN+U, and one of them might lower the mixture.", "The magnetic order is undecided, since the lowest states are too close to rank with confidence."], "on_the_method": {"known_error": "We have no test on magnets or on bands as narrow as its electrons' and holes', whose masses depend strongly on the functional and the U, and whose real carriers often hop as small polarons."}}, "run_times": {"this_property": ["r²SCAN+U single point with band energies, 5 runs (36 atoms, 144 k-points, spin-polarised): from 2.2 min (bands at 1 k-point) to 18 min (bands at 320 k-points) on 16 vCPUs, summing to 33 min.", "BoltzTraP2, band interpolation and Boltzmann transport (36 atoms, 17 bands, 183 irreducible k-points): 7 s on 4 vCPUs (AMD EPYC).", "Together these used 8.7 vCPU-hours."]}}